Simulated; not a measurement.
{"formula": "ScNiAl2", "space_group": "Cmcm", "property": "pair of antisites", "of": {"defect": "Al and Ni on each other's sites", "charge": 0}, "method": {"name": "r²SCAN supercell, relaxed in a fixed cell", "program": "dft", "known_error": "It wasn't checked against measurement; in our tests larger cells changed it by up to 0.52 eV, and may change it by more where the two atoms aren't neighbours or leave their sites."}, "notes": ["Two nearby atoms of unlike elements, from among Al, Ni and Sc, were exchanged in a supercell of 48 atoms that repeats every 9.5 Å, and all atoms were relaxed in the fixed cell."], "values": {"energy_to_exchange_two_nearby_atoms_eV": 1.81}, "structure": {"cell": {"a": 3.99, "b": 9.498, "c": 6.656}, "sites": [["Sc", "4c", 0, 0.0662, 0.25], ["Ni", "4c", 0, 0.7897, 0.25], ["Al", "8f", 0, 0.3518, 0.0513]], "relaxed_in": "r²SCAN", "starting_structure": "a calculated one from the Materials Project"}, "ground_state": {"method": "r²SCAN", "program": "dft", "energy_above_hull_meV_per_atom": 0, "magnetic_order": "none"}, "notes_on_the_results": {"notes": ["The cheapest pair that stays exchanged is Al–Ni (2.41 Å), whose exchange takes 1.81 eV.", "The mean distance to the atoms that were nearest to each site goes from 2.50 to 2.50 Å with Ni on Al's site (2 Ni and 2 Al, which end at 2.40 to 2.55 Å) and from 2.47 to 2.63 Å with Al on Ni's site (1 Sc, 1 Ni and 5 Al, which end at 2.40 to 2.82 Å).", "A learned potential (PET-OMat) gave DFT its first guesses, and found no other low minimum by pushing the atoms around this pair, leaving aside any in which it goes back. Also relaxed: Al–Ni (2.47 Å), 0.13 eV higher; Al–Sc (2.93 Å), 0.35 eV higher; Al–Sc (3.02 Å), 0.51 eV higher; Al–Sc (3.14 Å), 0.57 eV higher. Part of that comparison is only on the relaxation's coarser k-points. Ni–Sc (2.91 Å) doesn't count, since on relaxing one of the two atoms goes back to its own site. A further pair was relaxed only with that potential, which puts Ni–Sc (2.63 Å) higher, though it can misrank them."]}, "run_times": {"this_property": ["The learned potential PET-OMat, relaxations of a supercell with an antisite pair (48 atoms, 7 defect positions): 49 s on 16 vCPUs (AMD EPYC).", "r²SCAN relaxation in a fixed cell, 7 runs (48 atoms, 3×3×3 k-mesh): from 30 s (4 steps) to 89 s (17 steps) on 16 vCPUs (AMD EPYC), summing to 5.1 min.", "r²SCAN single point, 15 runs: from 8 s (8 atoms, 1,296 k-points) to 2.6 min (48 atoms, 6×6×6 k-mesh) on 16 vCPUs (AMD EPYC), summing to 17 min.", "r²SCAN single point (8 atoms, 162 k-points): 7 s on 4 vCPUs (AMD EPYC).", "Together these used 6.1 vCPU-hours.", "Its runs, timed or not, include those on the perfect crystal."]}}